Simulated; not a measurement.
{"formula": "TaVAl2", "space_group": "P4/mmm", "property": "plasma frequency and Fermi velocity", "method": {"name": "r²SCAN", "program": "The DFT code and BoltzTraP2 26.3.1", "known_error": "In our tests on 28 metals, its plasma frequencies missed the measured ones by 13% in the median and were mostly too high, most of all in the magnets Fe and FeSn, at 1.7 and 2.6 times the measured."}, "notes": ["BoltzTraP2 interpolated the bands from 165 irreducible k-points. The sums over the Fermi surface are at 300 K, without spin–orbit coupling. The plasma frequency is Drude's, unscreened. All electrons are taken to have one mean free path λ, which isn't calculated. Correlations that make electrons heavier are left out.", "These are the figures of the magnetic order that is given, and can change much with that order."], "caution": "The crystal's structure or ground state is in some doubt; see the notes after the results.", "values": {"plasma_frequency_eV": 3.82, "rms_fermi_velocity_1e5_m_per_s": 4.76, "resistivity_times_mean_free_path_1e-16_ohm_m2": 18.5, "lowest_plasma_frequency_eV": 2.7, "highest_plasma_frequency_eV": 5.41, "resistivity_times_mean_free_path_along_best_axis_1e-16_ohm_m2": 9.93, "resistivity_times_mean_free_path_along_worst_axis_1e-16_ohm_m2": 32.4}, "structure": {"cell": {"a": 3.876, "c": 4.11}, "sites": [["Ta", "1a", 0, 0, 0], ["V", "1c", 0.5, 0.5, 0], ["Al", "2e", 0, 0.5, 0.5]], "relaxed_in": "r²SCAN", "starting_structure": "a calculated one from the Alexandria database"}, "ground_state": {"method": "r²SCAN", "program": "dft", "energy_above_hull_meV_per_atom": 59, "magnetic_order": "antiferromagnetic"}, "notes_on_the_results": {"notes": ["The plasma frequency is 2.70 eV in the ab plane and 5.41 along c, with a root mean square of 3.82. On their own k-mesh, these sums have 0.38 states per eV and atom at the Fermi level.", "The resistivity times λ is 32.4 × 10⁻¹⁶ Ω m² in the ab plane and 9.93 along c, with a harmonic mean of 18.5.", "The remaining notes are on the crystal's structure and ground state.", "Only some starts reach its moments, and DFT often gives such a metal moments that the real one lacks, so this one's may not be real."]}, "run_times": {"this_property": ["r²SCAN single point with band energies, 3 runs (8 atoms, 700 k-points, spin-polarised): from 10 s (bands at 165 k-points) to 15 s (bands at 320 k-points) on 16 vCPUs (Intel Xeon), summing to 36 s.", "BoltzTraP2, band interpolation and Boltzmann transport, 2 runs (8 atoms, 14 bands): 12 s (70 irreducible k-points) and 15 s (165 irreducible k-points) on 4 vCPUs (Intel Xeon).", "Together these used 11 vCPU-minutes."]}}